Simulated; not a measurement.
{"formula": "K2BaUSe4", "space_group": "P2/m", "property": "Bader charges", "method": {"name": "r²SCAN+rVV10, with Bader's analysis of the density", "program": "our DFT code", "known_error": "In our tests on over 100 crystals, our DFT code's and VASP's mean charges of an element differed by 0.01 e in the median, and by about 0.3 e at most, in perchlorates, where our DFT code's match a calculation with all the electrons."}, "notes": ["A Bader charge is not an oxidation state: in a salt it's usually smaller, and in an alloy it also counts how the atoms share the space.", "Our own script averages the atoms' charges, and gives any maximum of the density on a bond between two like atoms of a non-metal or metalloid to those atoms.", "The values leave out spin–orbit coupling.", "The remaining notes are on the crystal's structure and ground state.", "A partly filled 5f shell has several states in r²SCAN, and a calculation can end in one that is up to 0.1 eV per atom above the lowest, with another gap and another ranking of the magnetic orders.", "The ground state's moments on uranium are the spins alone, without the orbital moments that spin–orbit coupling brings. The real moments on uranium, and their order, may be quite different, or they may vanish.", "r²SCAN puts the filled 5f levels of uranium too high and the empty ones too low, so the real gap may be much wider than r²SCAN's.", "r²SCAN+rVV10 can choose the wrong magnetic order, or give one to a crystal that really has none."], "caution": "The crystal's structure or ground state is in some doubt; see the notes after the results.", "structure": {"cell": {"a": 7.842, "b": 4.426, "c": 7.922, "beta": 108.72}, "sites": [["K", "1a", 0, 0, 0], ["K", "1e", 0.5, 0.5, 0], ["Ba", "1f", 0, 0.5, 0.5], ["U", "1g", 0.5, 0, 0.5], ["Se", "2m", 0.2794, 0, 0.7167], ["Se", "2n", 0.2883, 0.5, 0.2893]], "relaxed_in": "r²SCAN+rVV10", "starting_structure": "a calculated one from the Alexandria database"}, "values": {"mean_charges_e": {"K": 0.81, "Ba": 1.41, "U": 2.01, "Se": -1.26}, "mean_basin_volumes_Å3": {"K": 22.5, "Ba": 27.5, "U": 21.8, "Se": 41.5}}, "ground_state": {"method": "r²SCAN+rVV10", "program": "our DFT code", "energy_above_hull_meV_per_atom": 32, "magnetic_order": "ferromagnetic", "kind_of_order_is_decided_in_this_method": false}, "notes_on_the_results": {"notes": ["The remaining notes are on the crystal's structure and ground state.", "The magnetic order is undecided, since the lowest states are too close to rank with confidence.", "The magnetic order is in doubt, since the runs that ranked the orders may have filled the orbitals differently."]}, "run_times": {"this_property": ["Our DFT code, r²SCAN+rVV10 single point with Bader charges (8 atoms, 144 k-points, spin-polarised): 2.2 min on 16 vCPUs (AMD EPYC)."]}}